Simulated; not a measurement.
{"formula": "LaY2S4", "space_group": "Cmcm", "property": "plasma frequency and Fermi velocity", "method": {"name": "r²SCAN", "program": "The DFT code and BoltzTraP2 26.3.1", "known_error": "In our tests on 28 metals, its plasma frequencies missed the measured ones by 13% in the median and were mostly too high, most of all in the magnets Fe and FeSn, at 1.7 and 2.6 times the measured."}, "notes": ["BoltzTraP2 interpolated the bands from 124 irreducible k-points. The sums over the Fermi surface are at 300 K, without spin–orbit coupling. The plasma frequency is Drude's, unscreened. All electrons are taken to have one mean free path λ, which isn't calculated. Correlations that make electrons heavier are left out."], "structure": {"cell": {"a": 3.917, "b": 13.004, "c": 13.231}, "sites": [["La", "4c", 0, 0.1212, 0.25], ["Y", "8f", 0, 0.3694, 0.0665], ["S", "4a", 0, 0, 0], ["S", "4c", 0, 0.4582, 0.25], ["S", "8f", 0, 0.2716, 0.6186]], "relaxed_in": "r²SCAN", "starting_structure": "a calculated one from the Alexandria database"}, "values": {"plasma_frequency_eV": 2.4, "rms_fermi_velocity_1e5_m_per_s": 4.86, "resistivity_times_mean_free_path_1e-16_ohm_m2": 44.9, "lowest_plasma_frequency_eV": 1.39, "highest_plasma_frequency_eV": 3.46, "resistivity_times_mean_free_path_along_best_axis_1e-16_ohm_m2": 23.0, "resistivity_times_mean_free_path_along_worst_axis_1e-16_ohm_m2": 139}, "ground_state": {"method": "r²SCAN", "program": "dft", "energy_above_hull_meV_per_atom": 9, "magnetic_order": "none"}, "notes_on_the_results": {"notes": ["The plasma frequency is 3.46 eV along a, 1.85 along c and 1.39 along b, with a root mean square of 2.40. On their own k-mesh, these sums have 0.23 states per eV and atom at the Fermi level.", "The resistivity times λ is 23.0 × 10⁻¹⁶ Ω m² along a, 61.7 along c and 139 along b, with a harmonic mean of 44.9."]}, "run_times": {"this_property": ["r²SCAN single point with band energies, 3 runs (14 atoms, 180 k-points): from 14 s (bands at 54 k-points) to 21 s (bands at 320 k-points) on 16 vCPUs (AMD EPYC), summing to 53 s.", "BoltzTraP2, band interpolation and Boltzmann transport, 2 runs (14 atoms, 4 bands): 3 s (54 irreducible k-points) and 3 s (124 irreducible k-points) on 4 vCPUs (AMD EPYC).", "Together these used 15 vCPU-minutes."]}}